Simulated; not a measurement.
{"subject": "Diffusion of one Cr adatom on Si(111), with one Cl on each top Si atom", "series": ["Adatoms on Si(111), with one Cl on each top Si atom, in which the adatom changes"], "substrate": "The cell has Cl₉H₉Si₅₄ and one adatom, in 11.53 × 11.53 Å at 120°, and is 26.1 Å high. The slab was cut from the bulk crystal, with 3 bilayers and an H-capped back. The lowest bilayer and its H are held. Its lattice constants are r²SCAN+rVV10's. The clean slab was relaxed in each semilocal method, also from one random shake, which found nothing lower by over 0.02 eV.", "method": {"r²SCAN+rVV10": "Plane-wave PAW in the DFT code, with a cutoff of 510 eV (the middle of a smooth one), 2 × 2 k-points centred on Γ, Gaussian smearing of 0.01 eV extrapolated to zero, and a dipole correction. Spin is collinear, with a free moment. Each site and saddle is converged to 0.03 eV/Å on DFT's own forces, and each saddle's DFT curvature along its path is negative or nearly zero, unless a doubt says otherwise. Forces had an SCF tolerance of 1e-6 eV an atom, which is looser than the default. Each energy had the default, and the program's search for lower electronic states.", "rev-vdW-DF2": "Converged in the same way in the same cell, with a cutoff of 510 eV. Its points began at r²SCAN+rVV10's, and it had no search of its own for other sites or paths.", "PBEsol": "Converged in the same way in the same cell, with a cutoff of 510 eV. Its points began at r²SCAN+rVV10's, and it had no search of its own for other sites or paths.", "HSE06+D3(BJ)": "Single points on r²SCAN+rVV10's structures, at 510 eV, with the search for lower electronic states. D3 has its published weights, under which its coefficients can jump along a path, so the barriers are HSE06's without it. Only each route's highest saddle was repeated.", "search": "The learned potential PET-OMat-S v1.0.0, corrected to this case's 16 r²SCAN+rVV10 points, proposed the structures. From 8 unlike places it found 2 sites and traced 2 paths between sites. Exchange with the surface's atoms isn't covered. Every energy here is DFT's, but which sites a saddle joins, and the stability of each point in other directions, rest on that corrected potential. Two uncorrected potentials also relaxed starts on and between the surface's caps. DFT tried 3 proposals of theirs, which gave no site under the lowest until then. Routes that stop at a minimum beneath the surface weren't sought.", "left_out": "The energies have no zero-point or thermal part, and no spin–orbit coupling. The cell is neutral, and the surface has no defects but those named."}, "known_errors": ["Against 87 measured barriers on flat faces, mostly of metals, r²SCAN+rVV10's median error is 26% (0.08 eV), more often too high than too low, which misses our mark of 20%. Between cases that share an adatom or a substrate and differ by over 0.1 eV, it has the right order in 169 of 186 pairs, with a mean error of 47% of the mean difference. The measurements have errors too, and those of different laboratories sometimes differ severalfold. Only 9 of them aren't on metals (Ge(001), Si(001), TiO2(110), graphene), and there the median error is 31% (0.09 eV), or 26% in PBEsol.", "Against 26 measured adsorption energies of metal atoms, nearly all on metals, r²SCAN+rVV10's median error is 26% (0.53 eV; always guessing the measured median gives 15%), and it binds too strongly in 21. That misses our mark of 10%.", "A harder search from other starts, begun on another potential, was made for 19 random cases of this sort (4 slower ones, on the less symmetric faces above all, had not ended, and may do worse). It changed 1 of 18 barriers by over 0.03 eV (+0.12 eV), and 3 more had a value in only one of the searches. Rearranged structures are only met by chance, and it met one over 0.1 eV below the usual search's lowest in 4 of those cases. In one its lowest site was 0.1 eV (3%) lower.", "Thicker or wider slabs of this sort weren't tried with an adatom."], "meanings": "An adsorption energy is from the clean slab and the free atom, and is negative where the atom binds. A barrier for hopping is the highest saddle on the lowest route that was found from the adatom's lowest site to a copy of it, less that site's energy. A structure counts as rearranged, and not as a site, if an atom of the slab has left its place, or if the adatom lies over 2 Å below where it would touch the slab from above (by covalent radii). The capping Cl isn't counted in that height, so a site may lie between the caps or under them. At a site no such Cl has come off the slab.", "doubts": ["Some of these results are doubtful; see the notes after them."], "energies_eV": {"barrier for hopping, in the easiest direction": {"r²SCAN+rVV10": 0.108, "rev-vdW-DF2": 0.109, "PBEsol": 0.165, "HSE06": 0.089}, "adsorption energy": {"r²SCAN+rVV10": -1.751, "rev-vdW-DF2": -1.781, "PBEsol": -2.332, "HSE06+D3(BJ)": -1.741}, "adsorption energy in the rearranged structure": {"r²SCAN+rVV10": -2.508}}, "agreement_between_methods": ["The barrier for hopping spans 0.076 eV among these 4 methods, or 65% of their mean size.", "The adsorption energy spans 0.591 eV among these 4 methods, or 31% of their mean size.", "They agree on the sign of each energy that more than one of them gives."], "rates_per_second": {"about": "At 25, 100, 250 and 400 °C, for crossing one copy of that saddle from the site that its barrier counts from, by transition-state theory with no tunnelling or recrossing. Every method takes r²SCAN+rVV10's prefactors, which treat the adatom alone, on a held slab, as a quantum harmonic oscillator. The prefactors haven't been checked against measurements, and an error of 0.1 eV in a barrier changes a rate 49-fold at 25 °C and 5.6-fold at 400 °C.", "hopping, in the easiest direction": {"prefactor": "4.0e12, 4.0e12, 4.0e12, 4.0e12 (from vibrations of 3.5, 4.7 and 4.7 THz at the site, and 2.5 and 7.6 THz across the saddle)", "note": "The barrier is under 3 kT from 100 °C in HSE06, and from 250 °C in r²SCAN+rVV10 and rev-vdW-DF2, and from 400 °C in PBEsol. The motion is then no longer by separate hops, and the rate is only a scale.", "r²SCAN+rVV10": "6.0e10, 1.4e11, 3.7e11, 6.3e11", "rev-vdW-DF2": "5.8e10, 1.4e11, 3.6e11, 6.2e11", "PBEsol": "6.5e9, 2.4e10, 1.0e11, 2.3e11", "HSE06": "1.3e11, 2.5e11, 5.6e11, 8.7e11", "fastest_over_slowest": "19, 11, 5.4, 3.7"}}, "routes_in_r²SCAN+rVV10": {"barrier for hopping, in the easiest direction": "Routes of this height span the whole plane. On the corrected potential one of them has 2 moves, of 2.3 and 2.3 Å, and advances by (3.8, 0.0) Å."}, "sites_and_saddles_in_r²SCAN+rVV10": {"lowest site": {"nearest_neighbours_A": "3 Cl at 2.43, 1 Si at 2.56, 3 Si at 2.96", "height_over_the_clean_slab's_outermost_atom_A": -0.27, "most_displaced_atom_of_the_slab": "Cl, by 0.20 Å", "adatom's_Hirshfeld_moment_muB": 4.14, "cell's_moment_muB": 4.0, "highest_filled_and_lowest_empty_level_at_the_sampled_k_points_from_the_vacuum_eV": {"r²SCAN+rVV10": [-4.24, -4.12], "HSE06+D3(BJ)": [-4.2, -4.02]}, "atoms_around_the_adatom_A": "Cr 0.00 0.00 0.00; Cl 0.00 2.42 0.27; Cl -2.09 -1.21 0.26; Cl 2.09 -1.21 0.27; Si 0.00 0.00 -2.56; Si 0.00 2.26 -1.91; Si -1.96 -1.13 -1.91; Si 1.96 -1.13 -1.91"}, "saddle of the hop": {"energy_over_the_lowest_site_eV": 0.108, "nearest_neighbours_A": "2 Cl at 2.33, 1 Si at 2.81, 2 Si at 2.83", "height_over_the_clean_slab's_outermost_atom_A": -0.21, "most_displaced_atom_of_the_slab": "Cl, by 0.40 Å", "adatom's_Hirshfeld_moment_muB": 4.25, "cell's_moment_muB": 4.0, "highest_filled_and_lowest_empty_level_at_the_sampled_k_points_from_the_vacuum_eV": {"HSE06+D3(BJ)": [-4.16, -4.02]}, "adatom's_rough_share_of_the_motion_along_the_path": 0.97, "atoms_around_the_adatom_A": "Cr 0.00 0.00 0.00; Cl -1.14 -2.02 0.20; Cl 1.18 2.00 0.19; Si 0.96 -0.55 -2.59; Si -0.99 -1.74 -2.00; Si 1.01 1.73 -2.00; Cl -2.68 1.55 0.20; Cl 2.80 -1.62 0.21; Si -2.82 1.63 -1.90; Si 2.89 -1.67 -1.88; Si -2.89 -0.58 -2.66; Si -0.94 2.80 -2.66"}, "other site 1": {"energy_over_the_lowest_site_eV": 0.034, "nearest_neighbours_A": "3 Cl at 2.48, 3 Si at 2.69, 3 Si at 3.05", "height_over_the_clean_slab's_outermost_atom_A": -0.76, "most_displaced_atom_of_the_slab": "Cl, by 0.15 Å", "adatom's_Hirshfeld_moment_muB": 4.09, "cell's_moment_muB": 4.5, "atoms_around_the_adatom_A": "Cr 0.00 0.00 0.00; Cl 0.00 -2.37 0.74; Cl 2.05 1.19 0.74; Cl -2.05 1.18 0.74; Si 1.97 1.14 -1.43; Si 0.00 -2.28 -1.43; Si -1.98 1.14 -1.43; Si 1.93 -1.11 -2.08; Si 0.00 2.23 -2.08; Si -1.93 -1.11 -2.08"}, "rearranged structure": {"energy_over_the_lowest_site_eV": -0.757, "nearest_neighbours_A": "1 Cl at 2.18, 1 Si at 2.49, 1 Cl at 2.50", "height_over_the_clean_slab's_outermost_atom_A": 0.38, "most_displaced_atom_of_the_slab": "Cl, by 1.88 Å, with its neighbours 1 Cr at 2.18 Å", "adatom's_Hirshfeld_moment_muB": 3.85, "cell's_moment_muB": 4.0, "highest_filled_and_lowest_empty_level_at_the_sampled_k_points_from_the_vacuum_eV": {"r²SCAN+rVV10": [-5.99, -4.83]}, "atoms_around_the_adatom_A": "Cr 0.00 0.00 0.00; Cl -0.77 -1.48 1.39; Si -0.61 -0.83 -2.27; Cl 1.14 2.18 -0.42; Cl 3.07 -0.88 -0.40; Cl -2.51 2.38 -0.38; Si 1.25 0.18 -3.30; Si 1.28 2.40 -2.57; Si -2.51 0.20 -3.21; Si 3.19 -0.88 -2.49"}}, "clean_surface": {"band_edges_on_a_Γ_centred_3x3_mesh_from_the_vacuum_eV": {"r²SCAN+rVV10": [-5.93, -4.74], "HSE06+D3(BJ)": [-6.26, -4.64]}, "the_same_at_the_k_points_of_the_adatom's_runs,_which_can_miss_the_edges": {"r²SCAN+rVV10": [-5.93, -4.74], "HSE06+D3(BJ)": [-6.26, -4.64]}}, "free_atom": {"moment_muB": {"r²SCAN+rVV10": 6.0, "rev-vdW-DF2": 6.0, "PBEsol": 6.0, "HSE06+D3(BJ)": 6.0}}, "notes_on_the_results": {"doubts": ["The search met a structure in which the atom has gone beneath the surface, or displaced or reacted with its atoms, and which is 0.76 eV lower in r²SCAN+rVV10. So any barriers are those of a metastable adatom, and the barrier to that structure, which wasn't calculated, may be lower.", "In r²SCAN+rVV10 the other site 1 has partly filled or nearly touching levels, so the energy and moment there may depend on the cell and the k-mesh, and no polaron was sought.", "For the lowest site and saddle of the hop, the program warned in HSE06+D3(BJ) that the gap may close between the k-points."]}, "run_times": ["r²SCAN+rVV10 relaxation of a clean slab (72 atoms): 63 s on 16 vCPUs (AMD EPYC).", "search for sites and paths on the learned potential PET-OMat-S v1.0.0 (73 atoms): 90 s on 8 vCPUs (AMD EPYC).", "r²SCAN+rVV10 single points that steer the search in the DFT code, 7 runs (73 atoms): 11 to 27 s each on one H100.", "search for sites and paths on the learned potential PET-OMat-S v1.0.0, corrected to the DFT points so far, 3 runs (73 atoms): 74 to 142 s each on 8 vCPUs (AMD EPYC, Intel Xeon).", "r²SCAN+rVV10 points that settle a minimum, and its search for lower states, in the DFT code, 4 runs (73 atoms): 26 to 45 s each on one H100.", "r²SCAN+rVV10 points that settle a saddle, and its search for lower states, in the DFT code (73 atoms): 26 s on one H100.", "search for sites between the caps, on the learned potential PET-OMat-S v1.0.0 (73 atoms): 32 s on 16 vCPUs (AMD EPYC).", "search for sites between the caps, on the learned potential PET-MAD-S v1.6.0 (73 atoms): 59 s on 16 vCPUs (Intel Xeon).", "r²SCAN+rVV10 single point of a clean slab, with the search for lower states, in the DFT code (72 atoms): 93 s on 16 vCPUs (AMD EPYC).", "r²SCAN+rVV10 states of a free atom in the DFT code (1 atoms): 31 s on 8 vCPUs (AMD EPYC).", "r²SCAN+rVV10 single point of a clean slab, for its band edges, in the DFT code (72 atoms): 9 s on one H200.", "r²SCAN+rVV10 single points for the adatom's vibrations in the DFT code, 2 runs (73 atoms): 24 to 25 s each on one H100.", "rev-vdW-DF2 relaxation of a clean slab, 2 runs (72 atoms): 29 to 135 s each on 16 vCPUs (AMD EPYC).", "rev-vdW-DF2 single point of a clean slab, with the search for lower states, in the DFT code (72 atoms): 70 s on 16 vCPUs (AMD EPYC).", "rev-vdW-DF2 states of a free atom in the DFT code (1 atoms): 26 s on 8 vCPUs (AMD EPYC).", "rev-vdW-DF2 points that settle a minimum, and its search for lower states, in the DFT code, 2 runs (73 atoms): 22 to 26 s each on one H100.", "rev-vdW-DF2 points that settle a saddle, and its search for lower states, in the DFT code (73 atoms): 28 s on one H100.", "PBEsol relaxation of a clean slab, 2 runs (72 atoms): 15 to 85 s each on 16 vCPUs (AMD EPYC).", "PBEsol single point of a clean slab, with the search for lower states, in the DFT code (72 atoms): 77 s on 16 vCPUs (AMD EPYC).", "PBEsol states of a free atom in the DFT code (1 atoms): 13 s on 8 vCPUs (AMD EPYC).", "PBEsol points that settle a minimum, and its search for lower states, in the DFT code, 2 runs (73 atoms): 27 to 53 s each on one H100.", "PBEsol points that settle a saddle, and its search for lower states, in the DFT code (73 atoms): 31 s on one H100.", "HSE06+D3(BJ) single point of a clean slab, with the search for lower states, in the DFT code (72 atoms): 25 s on one H200.", "HSE06+D3(BJ) states of a free atom in the DFT code (1 atoms): 27 s on 8 vCPUs (AMD EPYC).", "HSE06+D3(BJ) single point of a clean slab, for its band edges, in the DFT code (72 atoms): 11 s on one H200.", "HSE06+D3(BJ) single points, with the search for lower states, in the DFT code (73 atoms): 76 s on one H100."]}